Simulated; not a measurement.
{"fragment": "O3", "formula": "O3", "covered_by": "(MeCp)*, 3 in the cell, or 1.9 a nm²", "abbreviations": {"MeCp": "methylcyclopentadienyl, C6H7"}, "face": "Ir(111)", "about": "Part of a network of reactions for the thermal atomic layer deposition of Ir on itself. The slab was cut from the crystal at rev-vdW-DF2's lattice (a = 3.859 Å), and is 11.1 Å thick, with its lowest 67% of atoms held. In rev-vdW-DF2's tests of this slab with Cl, CO and an adatom, a finer k-mesh than the energies' moved an energy of adsorption by up to 0.02 eV (1.0%), a wider cell (where the site was the same) by 0.05 eV (2.3%), and more held layers by 0.06 eV (2.9%), where the percentages are of those energies' mean size.", "method": "Plane-wave PAW DFT in our DFT code. rev-vdW-DF2 made the structures and vibrations, from starts that learned potentials proposed, and r²SCAN+rVV10, optB88-vdW and RPBE are single points on those structures. optB88-vdW is close kin to rev-vdW-DF2, so their agreement shows little. RPBE has no dispersion, so it binds large fragments too weakly, to the slab and to each other. A star marks what is adsorbed. Energies are electronic, with no zero-point energy unless they say so. PET-MAD ran with D3 dispersion. The slab is Ir150, with its lowest 100 atoms held, in a cell of 1.61 nm² by 30 Å, with a dipole correction. Its k-mesh is 2×2 shifted for structures and 3×3 shifted for energies, which are extrapolated from a Gaussian smearing of 0.2 eV. Each energy had a search for lower electronic states. rev-vdW-DF2's also tested for a magnet, and the other methods have spin only where it found one. In a bond or a structure the slab's atoms are marked (s) and the layer's (l), and z is from the slab's highest atom under the layer alone. Atoms count as bonded within 1.22 times the sum of their covalent radii plus 0.1 Å, and hollows of different stacking aren't told apart. Wavenumbers are with the slab held still, so by the reduced mass the stretch of a bond to one of its atoms is too low, by up to about half where that atom is much the lighter. The layer is held still too, so the stretch of a heavy atom's bond to one of its light atoms can be several times too low. The layer's copies are spectators, and whatever the equation names is added to them. Every structure has that same count, which stay whole on the slab but are arranged anew, and its energy is taken against the layer alone, as its own search arranged it, which needn't be the lowest way. What is added can squeeze the spectators into the rest of a small cell, which can cost more than on a wide face at this coverage. Only a metal atom that is added, bare or in a complex, may bond to spectators, and not if one of its ligands is their like. Any other bond to one counts as another species, and so as another step. Whether such a layer would form, or last at a process's temperature, isn't tested here.", "the_layer_alone_in_rev-vdW-DF2": {"copies_by_their_bonds": {"C to 1 Ir (×5)": 3}}, "known_errors": ["Against 9 binding energies of H, O and small molecules on Ru, Rh and Ir, derived from measurements, the mean absolute error was 0.33 eV (29% of the mean size) in rev-vdW-DF2, 0.49 (43%) in r²SCAN+rVV10, 0.33 (29%) in optB88-vdW and 0.29 (25%) in RPBE. In rev-vdW-DF2, all of them were too strong. RPBE's error is mostly that of NH₃ and two alkanes, which it binds too weakly or not at all. In rev-vdW-DF2, 7 differences between them of over 0.2 eV (0.61 on average) were 25% off, and 100% had the right sign. So rev-vdW-DF2 missed our pass mark (0.2 eV and 25%, with differences under 50% off and 85% right in sign). Trends between faces are barely tested. No measured case had a halogen, a precursor or a large ligand, or was on Mo or a compound.", "That check is of clean faces. Among spectators only two values were checked, water's binding among O on Ru and CO's barrier to burning among O on Rh (with 0.44 of a layer, against the measured 0.5), and the mean absolute error was 0.18 eV (20% of the mean size) in rev-vdW-DF2, 0.33 (37%) in r²SCAN+rVV10, 0.18 (21%) in optB88-vdW and 0.27 (30%) in RPBE. These are too few for a pass.", "A lower arrangement may exist. A fragment that is no step's reactant has seldom had such a start.", "Of 161 random states and tops on covered faces, a search twice as long from another seed found one lower by over 0.1 eV for 29 (18%), by 1.12 eV at most, and only a higher one for 25. It found one for 1 of the 2 that had none.", "In 14 random cases with no spin in the narrower cells, VASP's r²SCAN+rVV10 gave the saddles' heights over their two ends within 0.008 eV of this program's on average (1.0% of their mean size), and 0.04 eV at worst."], "search": "The learned potential PET-MAD relaxed 56 starts, and then 32 changes to the lowest. The starts brought the free molecule down onto the layer or into a hole in it, or took its poses from the clean face, so a lower form may lie behind a barrier. Some were set aside, as it broke up (22 starts). Another learned potential relaxed the lowest again. DFT relaxed 5 of the proposed structures.", "reaction": "O3(g) → O3*", "its_energy_eV": {"covered": {"rev-vdW-DF2": -0.92, "r²SCAN+rVV10": -1.0, "optB88-vdW": -1.05, "RPBE": -0.5, "range": "0.55 eV, 63% of their mean size (0.13 eV without RPBE)", "signs": "agree"}, "clean": {"rev-vdW-DF2": -2.67, "r²SCAN+rVV10": -3.07, "optB88-vdW": -2.73, "RPBE": -1.75}}, "entrance": "PET-MAD pressed the molecule through the layer onto the slab and lifted it off in several ways, and DFT relaxed only the highest point of the lowest one or two, with the height of its centre held and springs that keep its bonds from stretching far, which can raise it. A point whose layer then moved by over 0.8 Å is passed over, so the easiest way in may be lower. It lay 5.2 Å from the slab, and at -0.59 eV against the free molecule in rev-vdW-DF2. So no clear barrier over the gas was seen, but the potential may hide one further in.", "in_rev-vdW-DF2": {"bonded": "it lies clear of the slab", "bonded_on_the_clean_face": "O to 2 Ir; O to 1 Ir", "bonds_to_the_slab_Å": "none, and the nearest contact is 4.17 Å", "own_bonds_Å": {"O1–O2": 1.33, "O2–O3": 1.32}, "bader_charge_e": -0.55, "bader_charges_e": {"O1": -0.35, "O2": 0.11, "O3": -0.31}, "work_function_eV": {"the_layer_alone": 4.01, "with_it": 4.79}, "moment_of_the_cell_μB": 0.58, "wavenumbers_cm-1": "38 54 63 68 100 137 630 884 1009", "to_the_nearest_spectators_Å": ["O1–H(l) 2.15", "O3–H(l) 2.16", "O1–H(l) 2.21"], "structure_Å": "O1 0.00 0.00 3.76; O2 -0.99 0.38 4.56; O3 -2.12 0.71 3.96; H(l) -1.16 -1.19 2.39; H(l) -1.91 2.19 2.40; H(l) 1.73 -0.53 2.48"}, "notes": ["Some of the clean face's values are from a cell of another width.", "O3* is bound differently on the clean face (O to 2 Ir; O to 1 Ir), so the two faces' values are of unlike states."], "doubts": ["Some of these results are doubtful; see the notes after them."], "notes_on_the_results": {"doubts": ["O3* has no bond to the surface, but a Bader charge of -0.55 e in rev-vdW-DF2. The energy of such a transfer of charge depends on the cell's area, and these functionals tend to overstate it.", "In rev-vdW-DF2 4 of 5 starts of O3* didn't stay as they were. The lowest of those became 3 O*, 4.92 eV below the given state, which may be short-lived.", "On PET-MAD 22 of 56 starts of O3* broke up, so it may split where it reaches the slab, as most of those starts put it in a ready hole in the layer. Its state is only the lowest that stayed whole.", "In rev-vdW-DF2 1 of 2 starts of O3* on the clean face didn't stay as they were. The lowest of those became O2* + O*, 2.06 eV below the given state, which may be short-lived.", "On PET-MAD 43 of 48 starts of O3* on the clean face broke up, so it may split as it lands. Its state is only the lowest that stayed whole."]}, "run_times": ["a search for a fragment's layers with the learned potential PET-MAD (241 atoms): 2,875 s on 16 vCPUs (AMD EPYC).", "anneals by molecular dynamics, and relaxations with a learned potential, and not DFT (189 atoms): 151 s on one shared H100.", "relaxations with a learned potential, and not DFT, 2 runs (189 to 192 atoms): 2 s each on one shared H100.", "rev-vdW-DF2 relaxation of a slab in our DFT code, 14 runs (189 to 192 atoms): 233 to 1,674 s each on 16 vCPUs (AMD EPYC, Intel Xeon).", "a run of our DFT code that needed more memory, 4 runs (189 to 192 atoms): 253 to 1,030 s each on 16 vCPUs (AMD EPYC, Intel Xeon).", "rev-vdW-DF2 single point on a slab in our DFT code, with a search for lower electronic states, 5 runs (189 to 192 atoms): 839 to 7,185 s each on 32 vCPUs (AMD EPYC, Intel Xeon).", "a search for a fragment's poses with the learned potential PET-MAD (153 atoms): 1,527 s on 16 vCPUs (Intel Xeon).", "a search for a fragment's poses among spectators with the learned potential PET-MAD (192 atoms): 1,588 s on 16 vCPUs (AMD EPYC).", "r²SCAN+rVV10 single point on a slab in our DFT code, with a search for lower electronic states, 2 runs (189 atoms): 682 to 792 s each on 16 vCPUs (AMD EPYC).", "optB88-vdW single point on a slab in our DFT code, with a search for lower electronic states, 2 runs (189 atoms): 238 to 251 s each on 16 vCPUs (AMD EPYC).", "RPBE single point on a slab in our DFT code, with a search for lower electronic states, 2 runs (189 atoms): 181 to 256 s each on 16 vCPUs (AMD EPYC).", "rev-vdW-DF2 single point on a slab in our DFT code, with a search for lower electronic states, 2 runs (189 atoms): 160 to 169 s each on 16 vCPUs (AMD EPYC).", "rev-vdW-DF2 relaxation with a molecule's height held in our DFT code, with the learned potential PET-MAD choosing the steps, 2 runs (192 atoms): 297 to 603 s each on 16 vCPUs (AMD EPYC, Intel Xeon).", "r²SCAN+rVV10 single point on a slab in our DFT code, with a search for lower electronic states, 2 runs (192 atoms): 1,103 to 3,558 s each on 32 vCPUs (AMD EPYC, Intel Xeon).", "optB88-vdW single point on a slab in our DFT code, with a search for lower electronic states, 2 runs (192 atoms): 555 to 1,969 s each on 32 vCPUs (AMD EPYC, Intel Xeon).", "RPBE single point on a slab in our DFT code, with a search for lower electronic states, 2 runs (192 atoms): 477 to 660 s each on 32 vCPUs (AMD EPYC).", "rev-vdW-DF2 force constants of an adsorbate by finite differences in our DFT code (192 atoms): 2,048 s on 16 vCPUs (AMD EPYC)."]}